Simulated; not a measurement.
{"formula": "Sc2PdZn", "space_group": "P4/mmm", "property": "plasma frequency and Fermi velocity", "method": {"name": "r²SCAN", "program": "The DFT code and BoltzTraP2 26.3.1", "known_error": "In our tests on 28 metals, its plasma frequencies missed the measured ones by 13% in the median and were mostly too high, most of all in the magnets Fe and FeSn, at 1.7 and 2.6 times the measured."}, "notes": ["BoltzTraP2 interpolated the bands from 640 irreducible k-points. The sums over the Fermi surface are at 300 K, without spin–orbit coupling. The plasma frequency is Drude's, unscreened. All electrons are taken to have one mean free path λ, which isn't calculated. Correlations that make electrons heavier are left out."], "caution": "The crystal's structure or ground state is in some doubt; see the notes after the results.", "values": {"plasma_frequency_eV": 5.07, "rms_fermi_velocity_1e5_m_per_s": 5.41, "resistivity_times_mean_free_path_1e-16_ohm_m2": 10.8, "lowest_plasma_frequency_eV": 4.91, "highest_plasma_frequency_eV": 5.37, "resistivity_times_mean_free_path_along_best_axis_1e-16_ohm_m2": 9.81, "resistivity_times_mean_free_path_along_worst_axis_1e-16_ohm_m2": 11.3}, "structure": {"cell": {"a": 4.666, "c": 3.33}, "sites": [["Sc", "2e", 0, 0.5, 0.5], ["Pd", "1a", 0, 0, 0], ["Zn", "1c", 0.5, 0.5, 0]], "relaxed_in": "r²SCAN", "starting_structure": "a calculated one from the Alexandria database"}, "ground_state": {"method": "r²SCAN", "program": "dft", "energy_above_hull_meV_per_atom": 5, "magnetic_order": "none"}, "notes_on_the_results": {"notes": ["The plasma frequency is 4.91 eV in the ab plane and 5.37 along c, with a root mean square of 5.07. On their own k-mesh, these sums have 0.61 states per eV and atom at the Fermi level.", "The resistivity times λ is 11.3 × 10⁻¹⁶ Ω m² in the ab plane and 9.81 along c, with a harmonic mean of 10.8.", "The remaining notes are on the crystal's structure and ground state.", "Another structure of this formula, one from OQMD in space group P4/mmm too but with its atoms arranged differently, lies 5 meV per atom below the crystal."]}, "run_times": {"this_property": ["r²SCAN single point with band energies, 5 runs (4 atoms, 588 k-points): from 7 s (bands at 110 k-points) to 15 s (bands at 640 k-points) on 4 vCPUs (Intel Xeon), summing to 53 s.", "BoltzTraP2, band interpolation and Boltzmann transport, 3 runs (4 atoms, 4 bands): from 6 s (270 irreducible k-points) to 8 s (640 irreducible k-points) on 4 vCPUs, summing to 21 s.", "Together these used 4.9 vCPU-minutes."]}}